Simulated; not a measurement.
{"formula": "Na2V3SeS6", "space_group": "Amm2", "property": "relaxed structure and formation energy", "method": {"name": "r²SCAN", "program": "dft", "known_error": "On compounds other than oxides and halides in our tests, it missed measured formation enthalpies by 0.06 eV per atom and volumes by 1.6% on average. Its competing phases and elements may have used any of our builds. Put on one zero, their energies agreed within 0.13 meV per atom in nine of ten, but about one magnetic run in fifty ended in another state."}, "notes": ["A learned potential took the relaxation's first steps, and DFT finished it. No distortion of lower symmetry was looked for, except any that an order of spins or orbitals brings, so the crystal may be unstable against one.", "The hull is built from a list of measured and predicted phases of these elements, in the same method. Most of those were relaxed by a learned potential and then loosely by DFT, which in a few left the potential's cell as it was.", "In our tests the cohesive energies of 22 transition metals missed by 0.4 eV per atom on average, and a compound carries its elements' errors in proportion.", "A label such as V1 counts that element's sites, in the structure's order.", "The formation energy is relative to bcc Na, bcc V, trigonal Se and orthorhombic S₈.", "Our list of phases has no other structure of this formula, so none was compared.", "Its gap is called direct or indirect in the zone of the magnetic cell, which is twice as large as the crystal's primitive cell and folds its bands.", "r²SCAN can choose the wrong magnetic order, or give one to a crystal that really has none."], "caution": "Some of these results are doubtful; see the notes after them.", "values": {"formation_energy_eV_per_atom": -1.12, "energy_above_hull_meV_per_atom": 39, "cohesive_energy_eV_per_atom": 4.16, "band_gap_eV": 0.25, "gap_is_direct": false, "least_direct_gap_eV": 0.42, "density_g_per_cm3": 3.57, "volume_Å3_per_atom": 18.24, "magnetic_order": "antiferromagnetic", "kind_of_order_is_decided_in_this_method": true, "net_moment_μB_per_formula_unit": 0.0, "dimensions_of_bonding": 3, "is_polar": true, "nearest_neighbours_Å": {"V–S": 2.37, "Se–S": 2.49, "Na–Se": 2.83}, "neighbours": {"Na": "2 Se at 2.83 and 2.87 Å, 4 S (2 at 2.88 and 2 at 2.92 Å) and 2 Na at 2.90 Å [NaSe₂S₄ octahedron, angles 70 to 111°]", "V1": "6 S (4 at 2.38 and 2 at 2.39 Å) and 4 V (2 at 3.21 and 2 at 3.29 Å) [VS₆ trigonal prism]", "V2": "6 S (2 at 2.37 and 4 at 2.40 Å) and 4 V (1 at 3.21, 2 at 3.27 and 1 at 3.29 Å) [VS₆ trigonal prism]", "Se": "2 S at 2.49 Å (179° apart) and 4 Na (2 at 2.83 and 2 at 2.87 Å)", "S1": "3 V (1 at 2.39 and 2 at 2.40 Å) and 1 Se at 2.49 Å", "S2": "3 V (1 at 2.37, 1 at 2.38 and 1 at 2.40 Å) and 2 Na at 2.88 and 2.92 Å"}, "shortest_distances_of_other_pairs_Å": {"Na–V": 3.93}, "lowest_mixture_of_other_formulas": [{"formula": "NaV2S4", "space_group": "C2/m", "share_of_atoms": 0.875, "formation_energy_eV_per_atom": -1.227, "structure_is_from": "Alexandria"}, {"formula": "NaSe2", "space_group": "I-42d", "share_of_atoms": 0.125, "formation_energy_eV_per_atom": -0.685, "structure_is_from": "the Materials Project"}], "energy_above_that_mixture_meV_per_atom": 39}, "structure": {"cell": {"a": 7.688, "b": 9.822, "c": 5.797}, "sites": [["Na", "4d", 0, 0.2448, 0], ["V", "2b", 0.5, 0, 0.4072], ["V", "4e", 0.5, 0.1732, 0.9206], ["Se", "2a", 0, 0, 0.7411], ["S", "4c", 0.3242, 0, 0.7466], ["S", "8f", 0.3091, 0.1665, 0.2487]], "relaxed_in": "r²SCAN", "before_relaxation": {"source": "a calculated one, made by putting other elements into a structure from the Materials Project or the Crystallography Open Database and relaxing it with the learned potential PET-OMat", "space_group": "P-62m", "cell": {"a": 5.557, "c": 8.337}, "sites": [["Na", "2c", "1/3", "2/3", 0], ["V", "3g", 0.3351, 0, 0.5], ["Se", "1a", 0, 0, 0], ["S", "2e", 0, 0, 0.3262], ["S", "4h", "1/3", "2/3", 0.3247]]}}, "notes_on_the_results": {"notes": ["The crystal's relaxation began in space group P-62m with 12 atoms in the primitive cell, and didn't keep that symmetry.", "Through its 4 S, Na shares edges with 2 Na and 2 V, and corners with 8 V. Through its 6 S, V1 shares edges with 6 V, and corners with 8 Na. Through its 6 S, V2 shares edges with 2 Na and 6 V, and corners with 4 Na. That count leaves out Se.", "Calculated moments can open a gap as narrow as this crystal's in one that is really a metal, as r²SCAN's do in TaSe₂, though a real gap may also be wider."]}, "run_times": {"relaxation_and_ground_state": ["r²SCAN single point, 13 runs (12 atoms): from 6 s (245 k-points, light settings) to 33 s (180 k-points, spin-polarised, light settings) on 4 vCPUs (AMD EPYC), summing to 3.8 min.", "r²SCAN single point, 18 runs (spin-polarised): from 8 s (12 atoms, 245 k-points, light settings) to 60 s (24 atoms, 300 k-points) on 16 vCPUs, summing to 4.6 min.", "r²SCAN relaxation, 16 runs (spin-polarised): from 9 s (24 atoms, 54 k-points, 2 steps) to 1.8 min (24 atoms, 90 k-points, 15 steps) on 16 vCPUs, summing to 9.6 min.", "r²SCAN single point, 2 runs (24 atoms, spin-polarised): 70 s (120 k-points, light settings) and 2.4 min (200 k-points) on 16 vCPUs (AMD EPYC).", "r²SCAN single point with band energies, 3 runs (24 atoms, 300 k-points, spin-polarised): from 38 s (bands at 15 k-points) to 65 s (bands at 88 k-points) on 16 vCPUs (AMD EPYC), summing to 2.5 min.", "Together these used 5.7 vCPU-hours."]}}